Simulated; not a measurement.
{"formula": "LaPd2SnBi", "space_group": "P4/nmm", "property": "optical response and colour of a metal", "method": {"name": "r²SCAN", "program": "dft", "known_error": "In our tests on 21 metals, its reflectance near 633 nm missed the measured one by 4 percentage points in the median, but by 19 to 28 in copper, TiN and AuAl₂, and in an earlier test by 38 in VN."}, "notes": ["The spectrum is that of independent particles, without local fields or spin–orbit coupling. The free electrons' damping isn't calculated, but taken as 0.1 eV. The transitions between bands are smeared by 0.1 eV, and their lifetimes, which would smooth peaks and dips, are left out.", "A reflectance is a flat surface's at normal incidence, and the colour is that of its mirror reflection in daylight. They and ε are means over polarisations. The film is free-standing and has that mean ε, and the sunlight is AM1.5G. The sphere is far smaller than the wavelength, and a value for a range is a mean over photon energy.", "r²SCAN misplaces the f levels of La, so the transitions from or to them are unreliable.", "The lowest plasmon is taken as the first energy at which ε₁ rises through zero with an ε₂ under 2, or under 5 if that zero is sharp. The strongest peak of energy loss can lie far higher. Over 8 eV ε₁ often grazes zero, so the plasmon can be many eV wide, and another zero could have counted. Its energy hasn't been tested against measurement."], "structure": {"origin_choice": 2, "cell": {"a": 4.659, "c": 10.877}, "sites": [["La", "2c", 0.25, 0.25, 0.2448], ["Pd", "2a", 0.75, 0.25, 0], ["Pd", "2c", 0.25, 0.25, 0.6195], ["Sn", "2b", 0.75, 0.25, 0.5], ["Bi", "2c", 0.25, 0.25, 0.8659]], "relaxed_in": "r²SCAN", "starting_structure": "a calculated one from the Open Quantum Materials Database"}, "values": {"unscreened_plasma_energy_of_free_electrons_eV": 4.64, "least_unscreened_plasma_energy_over_polarisations_eV": 3.99, "polarisation_of_plasmon_and_onset": "across c", "lowest_plasmon_eV": 11.52, "interband_onset_eV": null, "reflectance_percent": {"450 nm": 40, "550 nm": 47, "633 nm": 50, "650 nm": 50}, "permittivity_at_633_nm": {"ε1": -0.66, "ε2": 16}, "interband_ε2": {"0.5 eV": 41, "0.75 eV": 34, "1 eV": 20, "1.25 eV": 15, "1.5 eV": 14, "2 eV": 15, "3 eV": 11, "5 eV": 7.8}, "plasmonic_quality_−ε1/ε2_at_633_nm": 0.04, "colour_CIELAB": {"L*": 74, "a*": 1, "b*": 7, "C*": 7}, "sunlight_absorbed_by_an_opaque_piece_percent": 45, "daylight_through_a_10_nm_film_percent": 34, "width_of_hyperbolic_range_eV": 0.0, "absorption_of_a_small_sphere_in_water_um2_per_um3": {"400 to 700 nm": 20, "700 to 1350 nm": 8.1}, "mean_interband_ε2_from_800_to_2500_nm": 24}, "ground_state": {"method": "r²SCAN", "program": "dft", "energy_above_hull_meV_per_atom": 61, "magnetic_order": "none"}, "notes_on_the_results": {"notes": ["The free electrons' plasma energy is 4.64 eV (4.9 across c and 4.0 along c). The plasmon is given for light polarised across c, where the crystal conducts best. That polarisation's ε₁ first rises through zero at 1.42 eV, but with an ε₂ of 16 that is too damped to count as a plasmon. The lowest zero that is sharp, or has little loss, is the plasmon at 11.52 eV.", "For light polarised across c, the ε₂ of the transitions between bands is already over 1 at 0.3 eV, the lowest energy that is looked at, so no onset is given. A clear window, in which it stays under 1 just above the plasmon, is looked for only where the plasmon lies under 5 eV.", "At 633 nm, depending on the polarisation, it reflects 53% across c and 44% along c, a contrast of 8 points by the unrounded values.", "The absorption of a small sphere of it in water has no strong, clear peak between 0.5 and 5 eV, but rises to 55 μm² per μm³ by 5 eV. The sphere's plasmon needs ε₁ near −3.5 and a small ε₂.", "From 3.48 eV to 4.34 eV, ε₁ is negative for one polarisation and positive for another, and that is the widest of several such stretches. But to count as hyperbolic it has to be larger in size than ε₂ in both, and no such range is 0.05 eV wide. Within that stretch it comes nearest at 4.16 eV, where ε is −0.60 + 7.8i across c and 0.68 + 8.8i along c."]}, "run_times": {"this_property": ["r²SCAN single point with independent-particle optics (10 atoms, 256 k-points, 128-point k-mesh for the optics, 189 bands, k·p interpolation between the k-points): 2.3 min on 4 vCPUs (AMD EPYC)."]}}